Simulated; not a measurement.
{"formula": "CaMg8Ga4", "space_group": "I4/mmm", "property": "orbital make-up of the electronic states", "method": {"name": "r²SCAN, with Löwdin's projections of the states", "program": "our DFT code", "known_error": "In our tests on 61 crystals, our DFT code and VASP agreed within 0.05 eV on a centre and 1 point on a share nine times in ten, but another choice of orbitals often changes a share by 10 to 60% of itself, and typically moves a centre by 0.1 eV, or by 0.3 for an early metal's d and 0.7 for a metal's p."}, "notes": ["Our DFT code projects the states on free atoms' orbitals, made orthogonal by Löwdin's method, and our own script averages over energy, so counts and shares are approximate.", "A shell's centre is the mean energy of the middle 80% of its filled states, over all its element's atoms, and its marks are the means around their 10% and 90% points. Its count includes its share of the bonds, so a formally empty shell has one too.", "Energies are from the Fermi level, and states are counted down to −17 eV. A shell may have gaps between its marks, so its centre is a mean and needn't be a level. Weight in a distant band can pull a mark far out, and the centre too.", "Densities of states are of both spins, and are converged to about 5%, except beside narrow peaks and in dips. Those at the Fermi level are averaged over about 0.1 eV, so beside a steep edge they take in its tail.", "The empty d shell of Ca is projected on for the shares, and not for the counts.", "The d shell of Ca is wide enough to take in part of the neighbours' states, so its weight at the Fermi level can be too high."], "caution": "Some of these results are doubtful; see the notes after them.", "structure": {"cell": {"a": 9.778, "c": 5.684}, "sites": [["Ca", "2a", 0, 0, 0], ["Mg", "8i", 0.3492, 0, 0], ["Mg", "8j", 0.2838, 0.5, 0], ["Ga", "8f", 0.25, 0.25, 0.25]], "relaxed_in": "r²SCAN", "starting_structure": "a calculated one from the Alexandria database"}, "values": {"filled_shells": {"Ga 4s": {"electrons_per_atom": 1.5, "centre_eV": -6.23, "lower_mark_eV": -8.8, "upper_mark_eV": -1.7}, "Ga 4p": {"electrons_per_atom": 3.3, "centre_eV": -2.85, "lower_mark_eV": -6.2, "upper_mark_eV": -0.7}}, "states_at_the_fermi_level_per_eV_per_atom": 0.34, "mean_states_per_eV_per_atom_in_ranges_from_the_fermi_level": {"−1.5 to 0 eV": 0.37, "−0.3 to 0 eV": 0.37, "0 to 0.3 eV": 0.33, "0 to 1.5 eV": 0.38}, "shares_at_the_fermi_level_percent": {"Ga 4p": 36, "Ca 3d": 10, "Ga 4s": 9, "the rest": 45}, "states_at_the_fermi_level_per_eV_per_atom_of_its_element": {"Ca 3d": 0.46, "Ga 4s": 0.095, "Ga 4p": 0.4}}, "ground_state": {"method": "r²SCAN", "program": "our DFT code", "energy_above_hull_meV_per_atom": 46, "magnetic_order": "none"}, "notes_on_the_results": {"notes": ["Within 1.5 eV of the Fermi level the density of states, per eV and atom and averaged over about 0.1 eV, is highest (0.47) at +1.25 eV. Within 1.5 eV of the Fermi level it is lowest (0.30) at +0.30 eV.", "The rest of the states lies in shells that aren't named, such as most elements' outer s, or in no orbital, as between the atoms. At the Fermi level it is so large that the named shells are a poor description. Most metals' empty p shells aren't projected on, so their neighbours' counts and shares take in part of that weight."]}, "run_times": {"this_property": ["Our DFT code, r²SCAN single point with density of states, 2 runs (13 atoms, 7×7×7 k-mesh, 14×14×14 k-mesh for the density of states): 31 to 33 s each on 16 vCPUs (AMD EPYC).", "Of these, the runs added for the analysis of the shells (methods run: r²SCAN) used 8.3 vCPU-minutes.", "Of these, the runs added for the analysis of the Fermi level (methods run: r²SCAN) used 8.8 vCPU-minutes.", "A calculation may also rest on runs that weren't added for it."]}}